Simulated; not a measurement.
{"formula": "FeAsP", "space_group": "P2_1/c", "property": "Seebeck coefficient against doping and temperature", "of": {"carriers": "holes"}, "method": {"name": "Boltzmann equation at a constant relaxation time, on r²SCAN's bands with spin–orbit coupling", "program": "The DFT code and BoltzTraP2 26.3.1", "known_error": "In our tests on 18 doped crystals with gaps under 1 eV in r²SCAN, it missed 76 measured coefficients by 24 μV/K in the median, and nine in ten by under 100."}, "notes": ["BoltzTraP2 interpolated the bands from 386 k-points that symmetry leaves distinct, and misses further points near the edges by about 1 meV.", "The undoped values hang on the gap, and the coefficient above all on the assumption that electrons and holes have the same relaxation time. At 300 K they hold only for a perfect crystal, since a real one's defects can outnumber so few carriers. At 300 K the coefficient can be tens of μV/K off, since the sums count no state over 18 kT from the Fermi level.", "Each mass is that of one parabolic band with as many holes and the same conductivity or Seebeck coefficient. Those are of the holes alone, and count the undoped crystal's own among them.", "The values without an axis are for grains of all orientations side by side. In so low a symmetry the axes are the conductivity's principal ones, which are found anew at each doping and temperature.", "While one sign of carrier conducts, the coefficient depends on how the relaxation time changes with energy, and not on its length. The second set of values has scattering in proportion to the density of states, which in doped crystals missed measurements by more, nearly always falling short, and sometimes had the wrong sign.", "Doping only moves the Fermi level in the static crystal's bands, which is crude at 10²¹ per cm³. Phonon drag and polarons are left out, and whether the crystal can be so doped or so heated isn't calculated.", "The remaining notes are on the crystal's structure and ground state.", "r²SCAN puts the magnetic metals Cr, Fe and Co too low in energy beside many of their compounds, so one that has been made can seem unstable, most of all where that element is among its competing phases."], "caution": "Some of these results are doubtful; see the notes after them.", "structure": {"cell": {"a": 5.595, "b": 5.799, "c": 5.807, "beta": 118.77}, "sites": [["Fe", "4e", 0.2399, 0.0064, 0.4917], ["As", "4e", 0.3353, 0.6311, 0.6659], ["P", "4e", 0.1592, 0.1372, 0.8147]], "relaxed_in": "r²SCAN", "starting_structure": "a calculated one from the Alexandria database"}, "values": {"net_doping_per_cm3": [1e+18, 1e+19, 1e+20, 1e+21], "seebeck_coefficient_microvolt_per_K": {"300 K": [722, 524, 328, 145], "600 K": [-79, 460, 410, 218], "900 K": [-158, -109, 273, 266]}, "seebeck_coefficient_with_scattering_by_density_of_states_microvolt_per_K": {"300 K": [654, 456, 263, 96], "600 K": [-396, 144, 345, 161], "900 K": [-309, -296, -19, 205]}, "seebeck_coefficient_by_axis_microvolt_per_K": {"best conducting": {"300 K": [709, 511, 314, 129], "600 K": [-126, 571, 436, 242], "900 K": [-215, -173, 400, 284]}, "second": {"300 K": [749, 551, 354, 168], "600 K": [-315, 419, 381, 187], "900 K": [-289, -258, 204, 228]}, "third": {"300 K": [706, 508, 312, 136], "600 K": [265, 320, 408, 223], "900 K": [103, 161, 142, 284]}}, "conductivity_over_relaxation_time_1e18_per_ohm_m_s": {"300 K": [0.012, 0.12, 1.2, 11], "600 K": [0.068, 0.11, 0.91, 8.5], "900 K": [0.76, 0.73, 0.91, 6.5]}, "conductivity_over_relaxation_time_by_axis_1e18_per_ohm_m_s": {"best conducting": {"300 K": [0.017, 0.17, 1.7, 15], "600 K": [0.084, 0.13, 1.2, 12], "900 K": [0.91, 0.86, 1.2, 9.5]}, "second": {"300 K": [0.013, 0.13, 1.3, 14], "600 K": [0.064, 0.13, 1.1, 9.3], "900 K": [0.79, 0.73, 0.95, 6.2]}, "third": {"300 K": [0.0073, 0.073, 0.72, 6.1], "600 K": [0.055, 0.068, 0.5, 4.6], "900 K": [0.59, 0.61, 0.63, 3.7]}}, "undoped_seebeck_coefficient_microvolt_per_K": {"300 K": -234, "600 K": -186, "900 K": -163}, "undoped_seebeck_coefficient_with_scattering_by_density_of_states_microvolt_per_K": {"300 K": -744, "600 K": -432, "900 K": -310}, "undoped_seebeck_coefficient_by_axis_microvolt_per_K": {"best conducting": {"300 K": -231, "600 K": -226, "900 K": -219}, "second": {"300 K": -573, "600 K": -386, "900 K": -292}, "third": {"300 K": 251, "600 K": 152, "900 K": 96}}, "undoped_conductivity_over_relaxation_time_1e18_per_ohm_m_s": {"300 K": 0.00011, "600 K": 0.072, "900 K": 0.77}, "undoped_conductivity_over_relaxation_time_by_axis_1e18_per_ohm_m_s": {"best conducting": {"300 K": 0.00015, "600 K": 0.09, "900 K": 0.92}, "second": {"300 K": 0.0001, "600 K": 0.072, "900 K": 0.8}, "third": {"300 K": 7.2e-05, "600 K": 0.053, "900 K": 0.59}}, "undoped_carriers_of_each_sign_per_cm3": {"300 K": 3200000000000000.0, "600 K": 2.5e+18, "900 K": 3.3e+19}, "fermi_level_below_the_valence_band_top_eV": {"300 K": [-0.15, -0.09, -0.03, 0.05], "600 K": [-0.31, -0.24, -0.13, 0.0], "900 K": [-0.34, -0.33, -0.25, -0.07]}, "conductivity_mass_in_electron_masses": {"300 K": [2.3, 2.3, 2.3, 2.5], "600 K": [3.1, 3.1, 3.1, 3.3], "900 K": [4.1, 4.1, 4.1, 4.4]}, "seebeck_mass_in_electron_masses": {"300 K": [5.9, 5.9, 5.9, 5.8], "600 K": [5.7, 5.7, 5.7, 5.6], "900 K": [5.7, 5.7, 5.7, 5.7]}, "highest_power_factor_over_relaxation_time_1e10_W_per_m_K2_s": {"300 K": 24, "600 K": 41, "900 K": 46}, "doping_at_that_power_factor_per_cm3": {"300 K": 9e+20, "600 K": 1e+21, "900 K": 1e+21}, "seebeck_coefficient_at_that_power_factor_microvolt_per_K": {"300 K": 156, "600 K": 218, "900 K": 266}, "gap_of_these_bands_eV": 0.56}, "ground_state": {"method": "r²SCAN", "program": "dft", "energy_above_hull_meV_per_atom": 33, "magnetic_order": "none"}, "notes_on_the_results": {"notes": ["The undoped crystal's own electrons and holes change the coefficient by 10 μV/K or more up to 10¹⁹ per cm³ at 600 K and up to 10²⁰ at 900 K, and the second set's often at heavier doping and lower temperature too. Those values, of which some even have their sign reversed, hang on the gap, and on giving electrons and holes the same relaxation time. r²SCAN usually makes a gap too narrow.", "The bands have a gap of 0.56 eV, against a gap of 0.57 eV without spin–orbit coupling.", "Within 0.3 eV of their top, the valence bands have maxima at a point near k = (0.39, 0.5, −0.19) (2 valleys), at the zone-boundary point k = (0, 0.5, 0) (one valley, shared by 2 bands, 0.01 eV lower), at a point near k = (0.4, 0.5, −0.19) (2 valleys, 0.03 eV lower), at the zone-boundary point k = (0, 0.5, 0.5) (one valley, shared by 2 bands, 0.16 eV lower) and further off at other points. Here k is in the reciprocal axes of the conventional cell. Valleys with a barrier of under 15 meV between them count as one.", "The highest power factor is sought among the dopings of 10¹⁷ to 10²¹ per cm³ that give the coefficient the carriers' own sign, and leave the Fermi level within 0.5 eV of the gap. At 600 and 900 K it is still rising at one of those limits.", "The remaining notes are on the crystal's structure and ground state.", "At its size, the gap in r²SCAN is typically 20 to 40% too narrow, by our tests, and can be under half the real one."]}, "run_times": {"this_property": ["r²SCAN+SOC single point with band energies, 4 runs (12 atoms, 120 k-points): from 16 s (bands at 75 k-points) to 56 s (bands at 149 k-points) on 16 vCPUs, summing to 2.1 min.", "BoltzTraP2, band interpolation and Boltzmann transport (12 atoms, 14 bands, 386 irreducible k-points): 8 s on 4 vCPUs (AMD EPYC).", "BoltzTraP2, band interpolation and search for valleys (12 atoms, 14 bands, 386 irreducible k-points): 4 s on 4 vCPUs (AMD EPYC).", "Together these used 35 vCPU-minutes."]}}